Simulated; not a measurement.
{"formula": "NdBe13", "space_group": "Fm-3c", "property": "orbital make-up of the electronic states", "method": {"name": "r²SCAN, with Löwdin's projections of the states", "program": "our DFT code", "known_error": "In our tests on 61 crystals, our DFT code and VASP agreed within 0.05 eV on a centre and 1 point on a share nine times in ten, but another choice of orbitals often changes a share by 10 to 60% of itself, and typically moves a centre by 0.1 eV, or by 0.3 for an early metal's d and 0.7 for a metal's p."}, "notes": ["Our DFT code projects the states on free atoms' orbitals, made orthogonal by Löwdin's method, and our own script averages over energy, so counts and shares are approximate.", "A shell's centre is the mean energy of the middle 80% of its filled states, over all its element's atoms, and its marks are the means around their 10% and 90% points. Its count includes its share of the bonds, so a formally empty shell has one too.", "Energies are from the Fermi level, and states are counted down to −17 eV. A shell may have gaps between its marks, so its centre is a mean and needn't be a level. Weight in a distant band can pull a mark far out, and the centre too.", "Densities of states are of both spins, and are converged to about 5%, except beside narrow peaks and in dips. Those at the Fermi level are averaged over about 0.1 eV, so beside a steep edge they take in its tail.", "The d shell of Nd is wide enough to take in part of the neighbours' states, so its weight in the filled states and at the Fermi level can be too high.", "The remaining notes are on the crystal's structure and ground state.", "Nd is calculated as trivalent, with its 4f electrons held in the core, so their moment and levels are left out. Its PAW file is pslibrary's, regenerated with an added f projector that was set by agreement with VASP."], "caution": "Some of these results are doubtful; see the notes after them.", "structure": {"cell": {"a": 10.312}, "sites": [["Nd", "8a", 0.25, 0.25, 0.25], ["Be", "8b", 0, 0, 0], ["Be", "96i", 0, 0.1125, 0.1757]], "relaxed_in": "r²SCAN", "starting_structure": "a calculated one from the Materials Project"}, "values": {"filled_shells": {"Nd 5d": {"electrons_per_atom": 2.1, "centre_eV": -2.48, "lower_mark_eV": -5.7, "upper_mark_eV": -0.4}}, "states_at_the_fermi_level_per_eV_per_atom": 0.18, "mean_states_per_eV_per_atom_in_ranges_from_the_fermi_level": {"−1.5 to 0 eV": 0.18, "−0.3 to 0 eV": 0.21, "0 to 0.3 eV": 0.19, "0 to 1.5 eV": 0.14}, "shares_at_the_fermi_level_percent": {"Nd 5d": 24, "the rest": 76}, "states_at_the_fermi_level_per_eV_per_atom_of_its_element": {"Nd 5d": 0.61}}, "ground_state": {"method": "r²SCAN", "program": "our DFT code", "energy_above_hull_meV_per_atom": 0, "magnetic_order_without_4f_moments": "none"}, "notes_on_the_results": {"notes": ["Within 1.5 eV of the Fermi level the density of states, per eV and atom and averaged over about 0.1 eV, is highest (0.37) at the lower end of that range. Within 1.5 eV of the Fermi level it is lowest (0.068) at −0.60 eV.", "The rest of the states lies in shells that aren't named, such as most elements' outer s, or in no orbital, as between the atoms. At the Fermi level it is so large that the named shells are a poor description. Most metals' empty p shells aren't projected on, so their neighbours' counts and shares take in part of that weight."]}, "run_times": {"this_property": ["Our DFT code, r²SCAN single point with density of states (28 atoms, 6×6×6 k-mesh, 11×11×11 k-mesh for the density of states): 10 s on 16 vCPUs (AMD EPYC)."]}}